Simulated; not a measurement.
{"formula": "V2CAs", "space_group": "P6_3/mmc", "property": "electron–phonon coupling and superconductivity", "method": {"name": "Harmonic phonons and their coupling to the electrons by linear response in r²SCAN, without spin–orbit coupling, and then the isotropic Eliashberg equations, with an assumed μ* of 0.13, the conventional value (arXiv:cond-mat/9604124), which we take at the phonons' root mean square energy", "program": "dft", "known_error": "In our tests on 39 superconductors it gave 0.3 to 5.5 times the measured transition temperature, and typically 1.3 times, on 20 its λ was typically 1.5 times the value inferred from experiment, and a few metals that hardly superconduct, or don't, got transitions of up to 12 K."}, "notes": ["The mesh of phonons stands for a supercell 11 Å wide. The electrons' smearing of 0.4 eV, with which the phonons were calculated, can hide a weak charge-density wave. For the sums over the Fermi surface, the phonons and their coupling were interpolated onto a much denser mesh.", "Spin fluctuations are left out, and if they are strong here they would lower the transition, or remove it.", "In our test, V and two compounds of Ni got three to five times their measured transitions, and other crystals that are rich in V, Cr or Ni may too.", "Our own script gets the gap at 0 K, which is Δ and not 2Δ, from the isotropic transition by Mitrović's fit, the coherence length from that gap, and the penetration depth from λ and the plasma energy, as means over directions for a crystal without defects."], "caution": "Some of these results are doubtful; see the notes after them.", "structure": {"cell": {"a": 3.11, "c": 11.243}, "sites": [["V", "4f", "1/3", "2/3", 0.5915], ["C", "2a", 0, 0, 0], ["As", "2c", "1/3", "2/3", 0.25]], "relaxed_in": "r²SCAN", "starting_structure": "a calculated one from the Materials Project"}, "values": {"electron_phonon_coupling_lambda": 0.48, "lambda_by_the_element_that_moves": {"V": 0.28, "C": 0.08, "As": 0.12}, "three_lowest_branches_share_of_lambda_percent": 10, "most_strongly_coupled_share_of_the_zone_that_gives_half_of_lambda_percent": 46, "superconducting_temperature_K": 1.9, "superconducting_temperature_at_other_mu_star_K": {"0.10": 3.4, "0.16": 0.9}, "superconducting_temperature_anisotropic_K": 2.3, "superconducting_temperature_by_mcmillans_formula_K": 2.1, "superconducting_temperature_by_allen_and_dynes_formula_K": 2.2, "superconducting_gap_meV": 0.29, "gap_spread_percent": 51, "london_penetration_depth_nm": 59, "coherence_length_nm": 170, "sommerfeld_coefficient_with_phonon_enhancement_mJ_per_K2_per_mol_of_formula_units": 8.6, "states_of_both_spins_at_fermi_level_per_eV_per_atom": 0.62, "plasma_energy_eV": 4.1, "root_mean_square_fermi_speed_1e6_m_per_s": 0.35, "coupling_weighted_logarithmic_mean_phonon_energy_meV": 32, "coupling_weighted_root_mean_square_phonon_energy_meV": 40, "lambda_times_mean_square_phonon_energy_meV2": 770, "phonon_energy_below_which_half_of_lambda_lies_meV": 30, "highest_phonon_energy_meV": 80}, "measured": ["Measured: Sommerfeld coefficient 2.92 mJ/(K²·mol of atoms) (MAX phase, low-temperature heat capacity)."], "ground_state": {"method": "r²SCAN", "program": "dft", "energy_above_hull_meV_per_atom": 12, "magnetic_order": "none"}, "notes_on_the_results": {"notes": ["The density of states is averaged over much less than 0.1 eV, and a mean over that range differs from it.", "The anisotropic transition temperature is from equations that let the gap vary over the Fermi surface, and follow the density of states away from the Fermi level. At a quarter of that temperature, the middle 90% of the states at the Fermi level have gaps of 0.26 to 0.43 meV, a spread of 51% of their mean.", "With an eighth of the points on the mesh for the Fermi surface, λ comes out within 1%, and the transition within 0.1 K. The full mesh's density of states is within 3% of the converged one. The phonons' own mesh wasn't refined. At q = (0, 0, 0.5) and q = (0.5, 0, 0.5) in the reciprocal axes of the cell that is given, where a distortion would double the primitive cell, the phonons are merely interpolated, so an instability there could be missed."]}, "run_times": {"this_property": ["r²SCAN single point, 2 runs (8 atoms): 4 s (128 k-points) and 7 s (1,280 k-points) on 4 vCPUs (Intel Xeon).", "r²SCAN relaxation (8 atoms, 576 k-points, 4 steps): 15 s on 4 vCPUs (AMD EPYC 9R45).", "r²SCAN DFPT electron–phonon coupling with its ground state, Boltzmann resistivity and Eliashberg equations (8 atoms, 432 k-points, 16-point q-mesh, 8,192-point fine k- and q-mesh): 15 min on 60 vCPUs (Intel Xeon).", "Together these used 15 vCPU-hours."]}}